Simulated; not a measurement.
{"formula": "RuSbS", "space_group": "P2_1/c", "property": "electronic permittivity and Born charges", "method": {"name": "HSE06 perturbation theory, with the ions held, on the structure from r²SCAN", "program": "dft", "known_error": "In our tests of HSE06 on 19 crystals without moments, the electronic permittivity was typically 2% from the measured one, and at worst 35% too low."}, "notes": ["Those differ slightly, which adds to the error of any difference between the runs, and can by itself fail a check.", "The indices and the reflectance, at normal incidence, hold well below the gap and above the vibrations, and the polarisability is by Clausius and Mossotti's relation. A single permittivity is a mean over directions, and the single index and the reflectance follow from the mean electronic permittivity. The principal indices are listed lowest first, and the birefringence is their spread.", "Tensors have x along a and y in the plane of a and b, and a Born tensor is that of the atom at its site's listed position, with a row for each direction of the field.", "The structure's stability wasn't tested in HSE06.", "The values leave out spin–orbit coupling."], "caution": "Some of these results are doubtful; see the notes after them.", "values": {"electronic_permittivity": 16.0, "refractive_index": 4.0, "principal_refractive_indices": [3.941, 3.974, 4.095], "birefringence": 0.153, "reflectance_below_the_gap": 0.36, "electronic_polarisability_Å3_per_formula_unit": 11.0, "electronic_permittivity_tensor": [[15.9, 0, 0.6], [0, 15.8, 0], [0.6, 0, 16.4]], "born_charges_e": [{"site": "Ru", "mean": -5.25, "tensor": [[-5.39, -0.2, -0.45], [-0.38, -4.62, 0.59], [-0.4, 0.13, -5.75]]}, {"site": "Sb", "mean": 3.54, "tensor": [[3.53, 0.2, 0.19], [0.14, 3.22, -0.33], [-0.26, 0.04, 3.86]]}, {"site": "S", "mean": 1.71, "tensor": [[1.85, 0.06, 0.26], [-0.16, 1.4, -0.29], [0.66, -0.08, 1.89]]}]}, "structure": {"cell": {"a": 6.221, "b": 6.158, "c": 6.232, "beta": 111.59}, "sites": [["Ru", "4e", 0.204, 0.0124, 0.1974], ["Sb", "4e", 0.3506, 0.6287, 0.1291], ["S", "4e", 0.1471, 0.1321, 0.8204]], "relaxed_in": "r²SCAN", "starting_structure": "a calculated one from the Materials Project"}, "ground_state": {"method": "r²SCAN", "program": "dft", "energy_above_hull_meV_per_atom": 0, "magnetic_order": "none"}, "notes_on_the_results": {"notes": ["Where the gap without exact exchange is narrow or closed, as it is here, HSE06's electronic permittivity can be far off.", "The remaining notes are on the crystal's structure and ground state.", "Without spin–orbit coupling, a narrow gap in r²SCAN of a compound of Sb, Te, Hg or Tl can be too wide as well as too narrow."]}, "run_times": {"this_property": ["HSE06 single point (12 atoms, 36 k-points): 22 s on 16 vCPUs (AMD EPYC).", "HSE06 DFPT permittivity and Born charges with their ground state (12 atoms, 36 k-points): 21 min on 16 vCPUs (AMD EPYC).", "HSE06 DFPT permittivity and Born charges with their ground state (12 atoms, 144 k-points): 58 min on 32 vCPUs (Intel Xeon).", "r²SCAN DFPT permittivity and Born charges with their ground state (12 atoms, 36 k-points): 69 s on 16 vCPUs (AMD EPYC).", "r²SCAN DFPT permittivity and Born charges with their ground state (12 atoms, 5×5×5 k-mesh, 5×5×5 k-mesh for the density and further k-points of its own for the field's response): 43 s on 16 vCPUs (AMD EPYC).", "Together these used 37 vCPU-hours."]}}